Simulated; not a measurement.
{"formula": "ScTiAl", "space_group": "P6_3/mmc", "property": "relaxed structure and formation energy", "method": {"name": "r²SCAN", "program": "dft", "known_error": "On alloys and other crystals with few anions or none in our tests, it missed measured formation enthalpies by 0.05 eV per atom and volumes by 1.5% on average. Its competing phases and elements may have used any of our builds. Put on one zero, their energies agreed within 0.13 meV per atom in nine of ten, but about one magnetic run in fifty ended in another state."}, "notes": ["A learned potential took the relaxation's first steps, and DFT finished it. No distortion of lower symmetry was looked for, except any that an order of spins or orbitals brings, so the crystal may be unstable against one.", "The hull is built from a list of measured and predicted phases of these elements, in the same method. Most of those were relaxed by a learned potential and then loosely by DFT, which in a few left the potential's cell as it was.", "In our tests the cohesive energies of 22 transition metals missed by 0.4 eV per atom on average, and a compound carries its elements' errors in proportion.", "The states at the Fermi level are averaged over about 0.1 eV.", "The formation energy is relative to hcp Sc (ferromagnetic in r²SCAN, unlike the real metal; the moments lower that metal by about 40 meV per Sc atom), ω-Ti (lower in r²SCAN than its usual form) and fcc Al.", "Our list of phases has no other structure of this formula, so none was compared.", "r²SCAN can give a metal moments that are too large, or that the real one lacks, and can choose the wrong order."], "structure": {"cell": {"a": 4.731, "c": 5.862}, "sites": [["Sc", "2a", 0, 0, 0], ["Ti", "2c", "1/3", "2/3", 0.25], ["Al", "2d", "1/3", "2/3", 0.75]], "relaxed_in": "r²SCAN", "before_relaxation": {"source": "a calculated one from the Alexandria database", "space_group": "P6_3/mmc", "cell": {"a": 4.715, "c": 5.873}, "sites": [["Sc", "2a", 0, 0, 0], ["Ti", "2c", "1/3", "2/3", 0.25], ["Al", "2d", "1/3", "2/3", 0.75]]}}, "values": {"formation_energy_eV_per_atom": -0.302, "energy_above_hull_meV_per_atom": 61, "cohesive_energy_eV_per_atom": 4.4, "band_gap_eV": 0.0, "states_at_fermi_level_per_eV_per_atom": 0.44, "unenhanced_sommerfeld_coefficient_mJ_per_K2_per_mol_of_atoms": 1.03, "density_g_per_cm3": 3.5, "volume_Å3_per_atom": 18.94, "magnetic_order": "ferromagnetic", "kind_of_order_is_decided_in_this_method": true, "net_moment_μB_per_formula_unit": 1.83, "dimensions_of_bonding": 3, "is_polar": false, "nearest_neighbours_Å": {"Ti–Al": 2.73, "Sc–Sc": 2.93}, "neighbours": {"Sc": "2 Sc at 2.93 Å, 6 Ti at 3.10 Å and 6 Al at 3.10 Å", "Ti": "5 Al (3 at 2.73 and 2 at 2.93 Å) and 6 Sc at 3.10 Å", "Al": "5 Ti (3 at 2.73 and 2 at 2.93 Å) and 6 Sc at 3.10 Å"}, "lowest_mixture_of_other_formulas": [{"formula": "Ti3Al", "space_group": "P6_3/mmc", "share_of_atoms": 0.444, "formation_energy_eV_per_atom": -0.296, "structure_is_from": "the Materials Project"}, {"formula": "Sc2Al", "space_group": "P6_3/mmc", "share_of_atoms": 0.333, "formation_energy_eV_per_atom": -0.376, "structure_is_from": "the Materials Project"}, {"formula": "ScAl", "space_group": "Pbam", "share_of_atoms": 0.222, "formation_energy_eV_per_atom": -0.479, "structure_is_from": "OQMD"}], "energy_above_that_mixture_meV_per_atom": 61}, "run_times": {"relaxation_and_ground_state": ["The learned potential PET-MAD, first guess at the structure, which DFT may not use (6 atoms): 13 s on 4 vCPUs (AMD EPYC).", "r²SCAN single point, 12 runs (6 atoms): from 6 s (100 k-points, spin-polarised) to 28 s (567 k-points, spin-polarised, light settings) on 4 vCPUs (Intel Xeon), summing to 2.5 min.", "r²SCAN single point, 6 runs (spin-polarised): from 9 s (12 atoms, 350 k-points, light settings) to 35 s (24 atoms, 252 k-points, light settings) on 16 vCPUs, summing to 1.7 min.", "r²SCAN relaxation, 3 runs (spin-polarised, 5 steps): from 7 s (6 atoms, 448 k-points) to 28 s (12 atoms, 256 k-points) on 16 vCPUs (Intel Xeon), summing to 46 s.", "r²SCAN single point with band energies (6 atoms, 1,210 k-points, bands at 162 k-points, spin-polarised): 12 s on 16 vCPUs (Intel Xeon).", "Together these used 54 vCPU-minutes."]}}